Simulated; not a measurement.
{"formula": "BaCrWO6", "space_group": "C2", "property": "orbital make-up of the electronic states", "method": {"name": "r²SCAN+U (U = 1 eV on Cr and 3 eV on W), with Löwdin's projections of the states", "program": "our DFT code", "known_error": "In our tests on eleven compounds of Cr to Ni, VASP's U, which acts on other orbitals than our DFT code's, gave the d states 1 to 9 points more of the valence edge, in one made the lowest empty state another band's, and moved the d states' centre up by up to 0.4 eV and the anion's p down by up to 0.6 in the five where those were compared, while another choice of orbitals often changes a share by 10 to 60% of itself."}, "notes": ["Our DFT code projects the states on free atoms' orbitals, made orthogonal by Löwdin's method, and our own script averages over energy, so counts and shares are approximate.", "A shell's centre is the mean energy of the middle 80% of its filled states, over all its element's atoms, and its marks are the means around their 10% and 90% points. Its count includes its share of the bonds, so a formally empty shell has one too.", "What a shell has below the lowest energy that is counted, as in the 2s bands of N, O and F, is left out, so its count can be short.", "Energies are from the valence-band top, and states are counted down to −12 eV, or −17 for Ba 5p. A shell may have gaps between its marks, so its centre is a mean and needn't be a level. Weight in a distant band can pull a mark far out, and the centre too.", "The U lowers the filled states of the shell that it acts on and raises the empty ones, so these figures depend on its size.", "The shares of the highest filled and the lowest empty state are means over any states that are degenerate with them. Those within 0.3 eV can differ, since a flatter band nearby can outweigh that state.", "The rest of the states lies in shells that aren't named, such as most elements' outer s, or in no orbital, as between the atoms. Most metals' empty p shells aren't projected on, so their neighbours' counts and shares take in part of that weight.", "The empty d shell of Ba is projected on for the shares, and not for the counts.", "The d shell of Ba is wide enough to take in part of the neighbours' states, so its weight in the filled states can be too high.", "These states are calculated without spin–orbit coupling, which would split Ba 5p and W 5d.", "The remaining notes are on the crystal's structure and ground state.", "In our tests on oxides, the gap in r²SCAN with a U missed measured ones by 0.5 eV on average, and was about as often too wide as too narrow.", "r²SCAN+U can choose the wrong magnetic order, or give one to a crystal that really has none."], "caution": "The crystal's structure or ground state is in some doubt; see the notes after the results.", "structure": {"cell": {"a": 5.071, "b": 9.101, "c": 5.675, "beta": 91.91}, "sites": [["Ba", "2a", 0, 0, 0], ["Cr", "2b", 0, 0.3421, 0.5], ["W", "2b", 0, 0.6665, 0.5], ["O", "4c", 0.1067, 0.5013, 0.3127], ["O", "4c", 0.2029, 0.2045, 0.3014], ["O", "4c", 0.2052, 0.7966, 0.3066]], "relaxed_in": "r²SCAN+U (U = 1 eV on Cr and 3 eV on W)", "starting_structure": "a calculated one from the Alexandria database"}, "values": {"filled_shells": {"Ba 5p": {"electrons_per_atom": 5.9, "centre_eV": -10.79, "lower_mark_eV": -10.9, "upper_mark_eV": -9.9}, "Cr 3d": {"electrons_per_atom": 3.9, "centre_eV": -3.0, "lower_mark_eV": -5.4, "upper_mark_eV": -0.2}, "W 5d": {"electrons_per_atom": 2.9, "centre_eV": -4.84, "lower_mark_eV": -5.6, "upper_mark_eV": -2.4}, "O 2p": {"electrons_per_atom": 4.9, "centre_eV": -2.96, "lower_mark_eV": -5.3, "upper_mark_eV": -1.2}}, "shares_within_0.3_eV_of_the_valence_band_top_percent": {"Cr 3d": 48, "O 2p": 45, "W 5d": 2, "Ba 5d": 1, "the rest": 3}, "shares_within_0.3_eV_of_the_conduction_band_bottom_percent": {"Cr 3d": 61, "O 2p": 30, "W 5d": 4, "Ba 5d": 1, "the rest": 3}, "shares_of_the_highest_filled_state_percent": {"O 2p": 49, "Cr 3d": 45, "W 5d": 2, "Ba 5d": 1, "the rest": 3}, "shares_of_the_lowest_empty_state_percent": {"Cr 3d": 62, "O 2p": 27, "W 5d": 7, "Ba 5d": 1, "the rest": 3}, "other_spins_edge_below_the_valence_band_top_eV": 0.78, "other_spins_edge_above_the_conduction_band_bottom_eV": 1.46, "top_and_bottom_have_opposite_spins": false}, "ground_state": {"method": "r²SCAN+U", "program": "our DFT code", "energy_above_hull_meV_per_atom": 87, "magnetic_order": "ferromagnetic", "kind_of_order_is_decided_in_this_method": false}, "notes_on_the_results": {"notes": ["The highest energy at which Ba 5p holds most of the states is −10.62 eV, and the next band begins 4.80 eV above that.", "The remaining notes are on the crystal's structure and ground state.", "The magnetic order is undecided, since the lowest states are too close to rank with confidence.", "The electrons with a U may settle in several states, and this is the lowest that a search found in this cell."]}, "run_times": {"this_property": ["Our DFT code, r²SCAN+U single point with density of states, 2 runs (9 atoms, 180 k-points, 1,690-point k-mesh for the density of states, spin-polarised): 70 to 71 s each on 16 vCPUs (AMD EPYC).", "Of these, the runs added for the analysis of the shells (methods run: r²SCAN+U) used 19 vCPU-minutes.", "Of these, the runs added for the analysis of the band edges (methods run: r²SCAN+U) used 19 vCPU-minutes.", "A calculation may also rest on runs that weren't added for it."]}}